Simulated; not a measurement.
{"material": "A stack of α-In₂Se₃-type In₂S₃ (fourfold side down), α-In₂Se₃-type In₂S₃ (fourfold side up) and α-In₂Se₃-type In₂S₃ (fourfold side down), from the bottom, stacked as AbBcA BaCcB CaAbC", "series": ["3 layers of α-In₂Se₃-type In₂S₃: the stacking changes"], "method": "Plane-wave PAW DFT in VASP, with static nuclei and a dipole correction, for a free-standing stack. It's relaxed in r²SCAN+rVV10 at 380 eV and 12×12 k-points, and again in each of rev-vdW-DF2, optB86b-vdW and LDA, on that method's own lattice. The lattice is the lone layer's. HSE06-D3(BJ) gives single points on the r²SCAN+rVV10 structures, at 350 eV and 6×6 k-points. Levels are generalised Kohn–Sham ones, on the mesh and the lines of symmetry, or for HSE06 on its mesh and at the main method's edges and valleys. Spin–orbit coupling is left out unless it's named, and starts with spin were tried in r²SCAN+rVV10. Each layer's type of structure is assumed, and it may never have been made in that form. The stacking is chosen, and keeps its threefold symmetry. It needn't be the lowest. The FFT grids are set by hand, so that compared runs share them, and VASP warns wherever one is under its accurate size.", "definitions": "A stacking's letters are its planes' sites from the bottom, with capitals for the anions and a space between layers. Two layers are parallel if the sites run the same way from the first plane of each to its second. The binding energy is against the layers alone on the same lattice, per area of one interface, and a spacing is between the facing planes of atoms. The potential's step is the electrostatic potential in the vacuum above less that below, and so is positive where the dipole points up. An electron's vacuum level is that much higher below than above. The polarisation is the dipole per area, which is ε₀ times the step. The moved electrons are those that cross the middle of a gap as the layers are put together.", "known_errors": ["Against measurements, r²SCAN+rVV10's mean absolute error, as a share of their mean, is 16% for the steps of BN's and four dichalcogenides' parallel stacks of 2 to 6 layers (chiefly Wang et al., arXiv:2108.07659, and Cao et al., arXiv:2407.20303; 14 values, mostly too low; 18% in changes between like cases, with 13 of 16 the right way; mark met); 0.3% for hexagonal layers' lattice constants, against their bulk crystals' (11 values, mostly too high; 2.2% in changes between like cases, with 53 of 53 the right way; mark met); 1.6% for the distances between layers' middles, against their bulk crystals' (13 values, mostly too high; 3.4% in changes between like cases, with 67 of 67 the right way; mark met). The marks are our own, and were set beforehand.", "r²SCAN+rVV10's steps are 10% off measured ones in bilayers and 20% in thicker stacks, for BN and dichalcogenides. It puts MoS₂'s above those of WS₂, MoSe₂ and WSe₂, where the one study of all four puts it lowest.", "The LDA has no long-range dispersion. Its binding energies in an early sample of bilayers differ from r²SCAN+rVV10's by 34% (144 cases, mostly below, and 50% at worst).", "Band edges and gaps weren't checked against measurements. These methods' gaps, HSE06's included, are usually under a free layer's quasiparticle gap."], "layers": [{"layer": "α-In₂Se₃-type In₂S₃ (fourfold side down)", "structure": "of α-In₂Se₃'s type", "r²SCAN+rVV10": {"own_lattice_constant_A": 3.868, "strain_percent": 0.0, "size_of_its_own_step_V": 1.64}}, {"layer": "α-In₂Se₃-type In₂S₃ (fourfold side up)", "structure": "of α-In₂Se₃'s type", "r²SCAN+rVV10": {"own_lattice_constant_A": 3.868, "strain_percent": 0.0, "size_of_its_own_step_V": 1.64}}], "each_layer_against_the_one_below": ["antiparallel", "antiparallel"], "lattice_constant_A": {"r²SCAN+rVV10": 3.868, "rev-vdW-DF2": 3.891, "optB86b-vdW": 3.882, "LDA": 3.824}, "binding_energy_meV_per_A2": {"r²SCAN+rVV10": 15.85, "LDA": 9.71}, "spacings_from_the_bottom_A": {"r²SCAN+rVV10": [2.985, 3.021], "rev-vdW-DF2": [2.891, 2.957], "optB86b-vdW": [2.893, 2.953], "LDA": [2.763, 2.825]}, "potential's_step_mV": {"r²SCAN+rVV10": -1624.2, "rev-vdW-DF2": -1416.2, "optB86b-vdW": -1429.1, "LDA": -1508.3, "HSE06-D3(BJ)": -1682.5}, "methods_agree_on_its_sign": "yes", "polarisation_pC_per_m": {"r²SCAN+rVV10": -14.381, "rev-vdW-DF2": -12.539, "optB86b-vdW": -12.654, "LDA": -13.355, "HSE06-D3(BJ)": -14.897}, "rise_of_the_mean_potential_at_the_atoms_from_each_layer_to_the_next_mV": {"r²SCAN+rVV10": [4.5, 7.8], "rev-vdW-DF2": [16.5, -4.8], "rev-vdW-DF2 with spin–orbit coupling": [16.5, -5.2], "optB86b-vdW": [16.3, -2.9], "LDA": [22.4, -9.2], "HSE06": [-1.1, 13.9]}, "electrons_moved_up_across_each_gap_1e12_per_cm2": {"r²SCAN+rVV10": [-0.3, -0.01]}, "gap_eV": {"r²SCAN+rVV10": 1.283, "rev-vdW-DF2": 0.756, "rev-vdW-DF2 with spin–orbit coupling": 0.751, "optB86b-vdW": 0.806, "LDA": 0.73, "HSE06": 1.775}, "valence_and_conduction_edges_against_the_vacuum_above_eV": {"r²SCAN+rVV10": [-7.302, -6.019], "rev-vdW-DF2": [-7.066, -6.31], "rev-vdW-DF2 with spin–orbit coupling": [-7.06, -6.308], "optB86b-vdW": [-7.041, -6.235], "LDA": [-7.0, -6.27], "HSE06": [-7.668, -5.893]}, "their_places": {"r²SCAN+rVV10": ["0.39 of the way from Γ to K, with 50%, 50% and 0% on the layers from the bottom", "Γ, with 9%, 44% and 46% on the layers from the bottom"], "rev-vdW-DF2 with spin–orbit coupling": ["0.41 of the way from Γ to K, with 51%, 49% and 0% on the layers from the bottom", "Γ, with 14%, 43% and 43% on the layers from the bottom"], "HSE06": ["0.39 of the way from Γ to K, with 50%, 50% and 0% on the layers from the bottom", "Γ, with 9%, 45% and 47% on the layers from the bottom"]}, "r²SCAN+rVV10_structure": {"cell_A": [[3.3495, -1.9338, 0.0], [3.3495, 1.9338, 0.0], [0.0, 0.0, 40.0]], "fractional_positions": {"S": "0.0000 0.0000 0.1867; 0.3333 0.3333 0.2749; 0.0000 0.0000 0.3457; 0.3333 0.3333 0.4203; 0.6667 0.6667 0.4910; 0.3333 0.3333 0.5791; 0.6667 0.6667 0.6547; 0.0000 0.0000 0.7428; 0.6667 0.6667 0.8136", "In": "0.3333 0.3333 0.2153; 0.6667 0.6667 0.3157; 0.0000 0.0000 0.4503; 0.6667 0.6667 0.5506; 0.0000 0.0000 0.6832; 0.3333 0.3333 0.7836"}}, "run_times": ["r²SCAN+rVV10 relaxation in VASP, 3 runs (5 atoms): 181 to 215 s each on 8 vCPUs (AMD EPYC).", "r²SCAN+rVV10 relaxation in VASP (15 atoms): 2,569 s on 16 vCPUs (AMD EPYC).", "r²SCAN+rVV10 single point and bands in VASP (15 atoms): 832 s on 32 vCPUs (AMD EPYC).", "rev-vdW-DF2 relaxation in VASP, 3 runs (5 to 15 atoms): 152 to 1,498 s each on 8 vCPUs (AMD EPYC).", "rev-vdW-DF2 single point and bands in VASP (15 atoms): 378 s on 16 vCPUs (AMD EPYC).", "rev-vdW-DF2 single point and bands with spin–orbit coupling in VASP (15 atoms): 1,119 s on 32 vCPUs (AMD EPYC).", "optB86b-vdW relaxation in VASP, 3 runs (5 to 15 atoms): 141 to 1,279 s each on 8 vCPUs (AMD EPYC).", "optB86b-vdW single point and bands in VASP (15 atoms): 559 s on 16 vCPUs (AMD EPYC).", "LDA relaxation in VASP, 3 runs (5 to 15 atoms): 60 to 621 s each on 8 vCPUs (AMD EPYC, Intel Xeon).", "LDA single point and bands in VASP (15 atoms): 375 s on 16 vCPUs (AMD EPYC).", "r²SCAN+rVV10 single points with spin in VASP (15 atoms): 1,536 s on 16 vCPUs (AMD EPYC).", "r²SCAN+rVV10 single points of the layers, together and alone, in VASP (15 atoms): 1,203 s on 16 vCPUs (AMD EPYC).", "HSE06-D3(BJ) single point in VASP (15 atoms): 4,255 s on 32 vCPUs (AMD EPYC)."]}